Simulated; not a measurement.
{"formula": "ScPSe3S", "space_group": "P-1", "property": "point defect", "of": {"defect": "Mg on Sc's site"}, "method": {"name": "HSE06 supercell at one k-point, with the atoms held where r²SCAN+rVV10 left them after a search in PBEsol, and corrected for its size", "program": "VASP 6.6.1, with our DFT code for the band gap and the permittivities, and pydefect 0.10.1 for the correction", "known_error": "Only two deep acceptors' levels were checked, which were 0.06 and 0.13 eV deeper than measured; it binds localised holes less deeply than our study in r²SCAN, by up to 2 eV in the widest gaps."}, "notes": ["Charges from +1 to −1 were calculated, in a supercell of 48 atoms whose images lie 10.5 Å apart. There, at one mean-value k-point, away from Γ, VASP relaxed ten defect structures with PBEsol, and then, with r²SCAN+rVV10, the best at each charge that the defect held. A relaxation stops, often at its first step in the second functional, once it is predicted to gain under 4 meV more in the first or 8 meV in the second, and that gain is counted. One that runs out of steps may have up to 50 meV left. The size correction (after Kumagai and Oba) uses a static permittivity of 5.7 to 13.4 by axis.", "Only the nearest neighbours are listed, so longer bonds may be left out.", "The remaining notes are on the crystal's structure and ground state.", "The gap in r²SCAN+rVV10 is typically 20 to 30% too narrow, by our tests."], "structure": {"cell": {"a": 6.499, "b": 6.728, "c": 6.955, "alpha": 84.63, "beta": 89.45, "gamma": 78.54}, "sites": [["Sc", "2i", 0.2114, 0.1869, 0.0653], ["P", "2i", 0.3133, 0.7764, 0.8094], ["Se", "2i", 0.0642, 0.0531, 0.7401], ["Se", "2i", 0.119, 0.5439, 0.787], ["Se", "2i", 0.4127, 0.2636, 0.374], ["S", "2i", 0.4138, 0.7886, 0.0874]], "relaxed_in": "r²SCAN+rVV10", "starting_structure": "a calculated one from the Open Quantum Materials Database"}, "values": {"host_band_gap_eV": 2.0, "stable_charges": [0, -1], "further_charges_may_be_stable": true, "transition_levels": [{"charges": "0/-1", "above_valence_band_eV": 0.54, "below_conduction_band_eV": 1.46}]}, "ground_state": {"method": "r²SCAN+rVV10", "program": "our DFT code", "energy_above_hull_meV_per_atom": 5, "magnetic_order": "none"}, "notes_on_the_results": {"notes": ["VASP then ran HSE06 on three of the defect's structures and on the perfect cell, with the atoms held. Those are the states that were stable in r²SCAN or might become so, and the hybrid hasn't tested any other charge. The valence-band top is the perfect cell's highest level, moved by r²SCAN's step from its k-point to the true top, and the gap of 2.0 eV is HSE06's by our DFT code.", "As the Fermi level rises through the gap, the defect's charge goes from 0 to −1. (0/−1) lies 0.54 eV above the valence-band top and 1.46 eV below the conduction-band bottom. No positive state was found to be stable in the gap (but no starting structure put a second hole into the first one's distortion).", "Counting from the valence-band top, the study from r²SCAN+rVV10's energies, in the same gap, has (0/−1) at 0.73 eV. That study's energy at a charge of 0 isn't plain r²SCAN's, whose self-interaction tends to spread a carrier. The trapped hole's energy is taken from its orbital, as calculated in the same structure without that carrier.", "At a charge of −1, it has 5 Se at 2.63 to 3.11 Å and 2 S at 2.72 Å, where Sc had 5 Se at 2.67 to 2.91 Å and 2 S at 2.68 to 2.73 Å. At a charge of 0, with one unpaired electron and 79% of the atoms' spin on two Se, it has 2 S at 2.64 to 2.70 Å and 4 Se at 2.69 to 2.81 Å, where Sc had 5 Se at 2.67 to 2.91 Å and 2 S at 2.68 to 2.73 Å (of which 1 Se is now 3.46 Å away), and lies 0.4 Å off the site.", "With self-interaction taken out, the study in r²SCAN traps a hole 0.73 eV from the valence-band top, at a charge of 0. Methods can differ by half an eV or more on such a carrier, even on one structure."]}, "run_times": {"this_property": ["Our DFT code, r²SCAN single point (12 atoms, 36 k-points): 13 s on 4 vCPUs (AMD EPYC).", "Our DFT code, r²SCAN single point (12 atoms, 144 k-points): 13 s on 16 vCPUs (AMD EPYC).", "Our DFT code, r²SCAN single point with band energies (12 atoms, 36 k-points, bands at 101 k-points): 11 s on 16 vCPUs (AMD EPYC).", "Our DFT code, r²SCAN single point with band energies (12 atoms, 36 k-points, bands at 22 k-points): 18 s on 4 vCPUs (AMD EPYC).", "Our DFT code, HSE06 single point with band energies (12 atoms, 60 k-points, bands at 2 k-points): 2.8 min on 32 vCPUs (Intel Xeon).", "Our DFT code, r²SCAN single point with band energies (12 atoms, 72 k-points, bands at 4 k-points): 15 s on 4 vCPUs (AMD EPYC).", "Our DFT code, r²SCAN DFPT Γ-point phonons, permittivity and Born charges with their ground state (12 atoms, 60 k-points, further k-points of its own for the field's response): 69 s on 16 vCPUs (AMD EPYC).", "pydefect, finite-size charge corrections, 19 runs: 2 to 3 s each on 4 vCPUs, summing to 42 s.", "Its runs, timed or not, include those on the perfect crystal, and the semilocal search for the defect's structures."]}}